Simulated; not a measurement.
{"series": "Responses to fields and strains: AlN with 4 X on cation sites and 4 Zr on cation sites, in a cell of 48 formula units, as a film at +3% strain", "what_changes": "the element X", "about": "These values are gathered from the members' own records, and the series may have further members that aren't given here. A pair of members is compared in the methods that have both. The methods disagree on it if two put it in opposite orders, each by more than any stated margin, and it's otherwise too close to tell if one is within that margin. Signs are counted likewise. A percentage is null where the mean size is within the margin. Agreement between methods doesn't show that they're right.", "quantities": [{"quantity": "the wurtzite phase's static permittivity along c", "methods_and_checks": ["DFT, for one domain at 0 K, from structures that the learned potential PET-MAD proposed. Each functional has its own relaxations. Against measurements, the static permittivity of stress-free cells in r²SCAN+rVV10 had errors of −35 to +15% (9 values) in AlN and its alloys."], "members": [{"member": "Mg", "r²SCAN+rVV10": 12.45, "r²SCAN": 12.4, "PBEsol": 13.6, "LDA": 13.31}, {"member": "Ca", "r²SCAN+rVV10": 12.38, "r²SCAN": 12.36, "PBEsol": 13.52, "LDA": 13.25}, {"member": "Zn", "r²SCAN+rVV10": 12.76, "r²SCAN": 12.77, "PBEsol": 13.92, "LDA": 13.56}], "agreement": {"margin": 0.05, "all methods": {"on_each_member's_sign": {"agree": 3, "disagree": 0}, "on_each_pair's_order": {"agree": 2, "disagree": 0, "too_close_to_tell": 1}}, "r²SCAN against r²SCAN+rVV10": {"on_each_member's_sign": {"agree": 3, "disagree": 0}, "on_each_pair's_order": {"agree": 2, "disagree": 0, "too_close_to_tell": 1}, "mean_difference": -0.02, "mean_absolute_difference_as_percent_of_the_mean_size": 0.2, "mean_absolute_difference_in_changes_between_members_as_percent_of_their_mean_size": 15.8}, "PBEsol against r²SCAN+rVV10": {"on_each_member's_sign": {"agree": 3, "disagree": 0}, "on_each_pair's_order": {"agree": 3, "disagree": 0}, "mean_difference": 1.15, "mean_absolute_difference_as_percent_of_the_mean_size": 9.2, "mean_absolute_difference_in_changes_between_members_as_percent_of_their_mean_size": 5.3}, "LDA against r²SCAN+rVV10": {"on_each_member's_sign": {"agree": 3, "disagree": 0}, "on_each_pair's_order": {"agree": 3, "disagree": 0}, "mean_difference": 0.843, "mean_absolute_difference_as_percent_of_the_mean_size": 6.7, "mean_absolute_difference_in_changes_between_members_as_percent_of_their_mean_size": 18.4}}}, {"quantity": "the wurtzite phase's e33, in C/m²", "methods_and_checks": ["DFT, for one domain at 0 K, from structures that the learned potential PET-MAD proposed. Each functional has its own relaxations. Against measurements, the constants e of stress-free cells in r²SCAN+rVV10 had errors of −13 to +24% (14 values) in AlN and its alloys."], "members": [{"member": "Mg", "r²SCAN+rVV10": 2.78, "r²SCAN": 2.68, "PBEsol": 2.97, "LDA": 3.09}, {"member": "Ca", "r²SCAN+rVV10": 2.5, "r²SCAN": 2.42, "PBEsol": 2.72, "LDA": 2.83}, {"member": "Zn", "r²SCAN+rVV10": 2.53, "r²SCAN": 2.44, "PBEsol": 2.72, "LDA": 2.82}], "agreement": {"margin": 0.015, "all methods": {"on_each_member's_sign": {"agree": 3, "disagree": 0}, "on_each_pair's_order": {"agree": 2, "disagree": 0, "too_close_to_tell": 1}}, "r²SCAN against r²SCAN+rVV10": {"on_each_member's_sign": {"agree": 3, "disagree": 0}, "on_each_pair's_order": {"agree": 3, "disagree": 0}, "mean_difference": -0.09, "mean_absolute_difference_as_percent_of_the_mean_size": 3.5, "mean_absolute_difference_in_changes_between_members_as_percent_of_their_mean_size": 7.1}, "PBEsol against r²SCAN+rVV10": {"on_each_member's_sign": {"agree": 3, "disagree": 0}, "on_each_pair's_order": {"agree": 2, "disagree": 0, "too_close_to_tell": 1}, "mean_difference": 0.2, "mean_absolute_difference_as_percent_of_the_mean_size": 7.7, "mean_absolute_difference_in_changes_between_members_as_percent_of_their_mean_size": 10.7}, "LDA against r²SCAN+rVV10": {"on_each_member's_sign": {"agree": 3, "disagree": 0}, "on_each_pair's_order": {"agree": 2, "disagree": 0, "too_close_to_tell": 1}, "mean_difference": 0.31, "mean_absolute_difference_as_percent_of_the_mean_size": 11.9, "mean_absolute_difference_in_changes_between_members_as_percent_of_their_mean_size": 14.3}}}, {"quantity": "the wurtzite phase's d33 with its plane clamped, in pm/V", "methods_and_checks": ["DFT, for one domain at 0 K, from structures that the learned potential PET-MAD proposed. Each functional has its own relaxations. Against measurements, the constants d of stress-free cells in r²SCAN+rVV10 had errors of −22 to +28% (9 values) in AlN and its alloys."], "members": [{"member": "Mg", "r²SCAN+rVV10": 12.91, "r²SCAN": 12.29, "PBEsol": 15.81, "LDA": 15.98}, {"member": "Ca", "r²SCAN+rVV10": 11.37, "r²SCAN": 10.93, "PBEsol": 14.12, "LDA": 14.22}, {"member": "Zn", "r²SCAN+rVV10": 10.55, "r²SCAN": 10.09, "PBEsol": 12.76, "LDA": 12.74}], "agreement": {"margin": 0.05, "all methods": {"on_each_member's_sign": {"agree": 3, "disagree": 0}, "on_each_pair's_order": {"agree": 3, "disagree": 0}}, "r²SCAN against r²SCAN+rVV10": {"on_each_member's_sign": {"agree": 3, "disagree": 0}, "on_each_pair's_order": {"agree": 3, "disagree": 0}, "mean_difference": -0.507, "mean_absolute_difference_as_percent_of_the_mean_size": 4.4, "mean_absolute_difference_in_changes_between_members_as_percent_of_their_mean_size": 7.6}, "PBEsol against r²SCAN+rVV10": {"on_each_member's_sign": {"agree": 3, "disagree": 0}, "on_each_pair's_order": {"agree": 3, "disagree": 0}, "mean_difference": 2.62, "mean_absolute_difference_as_percent_of_the_mean_size": 22.6, "mean_absolute_difference_in_changes_between_members_as_percent_of_their_mean_size": 29.2}, "LDA against r²SCAN+rVV10": {"on_each_member's_sign": {"agree": 3, "disagree": 0}, "on_each_pair's_order": {"agree": 3, "disagree": 0}, "mean_difference": 2.7, "mean_absolute_difference_as_percent_of_the_mean_size": 23.3, "mean_absolute_difference_in_changes_between_members_as_percent_of_their_mean_size": 37.3}}}, {"quantity": "the wurtzite phase's thickness coupling kt², in %", "methods_and_checks": ["DFT, for one domain at 0 K, from structures that the learned potential PET-MAD proposed. Each functional has its own relaxations. Against measurements, the coupling of stress-free cells in r²SCAN+rVV10 had errors of −4 to +94% (7 values) in AlN and its alloys."], "members": [{"member": "Mg", "r²SCAN+rVV10": 24.5, "r²SCAN": 23.1, "PBEsol": 28.1, "LDA": 29.5}, {"member": "Ca", "r²SCAN+rVV10": 20.6, "r²SCAN": 19.5, "PBEsol": 24.3, "LDA": 25.5}, {"member": "Zn", "r²SCAN+rVV10": 19.1, "r²SCAN": 17.9, "PBEsol": 22.0, "LDA": 23.0}], "agreement": {"margin": 0.15, "all methods": {"on_each_member's_sign": {"agree": 3, "disagree": 0}, "on_each_pair's_order": {"agree": 3, "disagree": 0}}, "r²SCAN against r²SCAN+rVV10": {"on_each_member's_sign": {"agree": 3, "disagree": 0}, "on_each_pair's_order": {"agree": 3, "disagree": 0}, "mean_difference": -1.23, "mean_absolute_difference_as_percent_of_the_mean_size": 5.8, "mean_absolute_difference_in_changes_between_members_as_percent_of_their_mean_size": 5.6}, "PBEsol against r²SCAN+rVV10": {"on_each_member's_sign": {"agree": 3, "disagree": 0}, "on_each_pair's_order": {"agree": 3, "disagree": 0}, "mean_difference": 3.4, "mean_absolute_difference_as_percent_of_the_mean_size": 15.9, "mean_absolute_difference_in_changes_between_members_as_percent_of_their_mean_size": 14.8}, "LDA against r²SCAN+rVV10": {"on_each_member's_sign": {"agree": 3, "disagree": 0}, "on_each_pair's_order": {"agree": 3, "disagree": 0}, "mean_difference": 4.6, "mean_absolute_difference_as_percent_of_the_mean_size": 21.5, "mean_absolute_difference_in_changes_between_members_as_percent_of_their_mean_size": 20.4}}}, {"quantity": "the wurtzite phase's C33, in GPa", "methods_and_checks": ["DFT, for one domain at 0 K, from structures that the learned potential PET-MAD proposed. Each functional has its own relaxations. Against measurements, the stiffness of stress-free cells in r²SCAN+rVV10 had errors of −16 to +14% (19 values) in AlN and its alloys."], "members": [{"member": "Mg", "r²SCAN+rVV10": 215.0, "r²SCAN": 218.0, "PBEsol": 188.0, "LDA": 193.0}, {"member": "Ca", "r²SCAN+rVV10": 220.0, "r²SCAN": 222.0, "PBEsol": 193.0, "LDA": 199.0}, {"member": "Zn", "r²SCAN+rVV10": 240.0, "r²SCAN": 242.0, "PBEsol": 213.0, "LDA": 221.0}], "agreement": {"margin": 1.5, "all methods": {"on_each_member's_sign": {"agree": 3, "disagree": 0}, "on_each_pair's_order": {"agree": 3, "disagree": 0}}, "r²SCAN against r²SCAN+rVV10": {"on_each_member's_sign": {"agree": 3, "disagree": 0}, "on_each_pair's_order": {"agree": 3, "disagree": 0}, "mean_difference": 2.33, "mean_absolute_difference_as_percent_of_the_mean_size": 1.0, "mean_absolute_difference_in_changes_between_members_as_percent_of_their_mean_size": 4.0}, "PBEsol against r²SCAN+rVV10": {"on_each_member's_sign": {"agree": 3, "disagree": 0}, "on_each_pair's_order": {"agree": 3, "disagree": 0}, "mean_difference": -27.0, "mean_absolute_difference_as_percent_of_the_mean_size": 12.0, "mean_absolute_difference_in_changes_between_members_as_percent_of_their_mean_size": 0.0}, "LDA against r²SCAN+rVV10": {"on_each_member's_sign": {"agree": 3, "disagree": 0}, "on_each_pair's_order": {"agree": 3, "disagree": 0}, "mean_difference": -20.7, "mean_absolute_difference_as_percent_of_the_mean_size": 9.2, "mean_absolute_difference_in_changes_between_members_as_percent_of_their_mean_size": 12.0}}}]}